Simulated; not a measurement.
{"formula": "NiSeO3", "space_group": "Pnma", "property": "altermagnetism and spin splitting", "method": {"name": "r²SCAN+U (U = 2.4 eV on Ni)", "program": "dft", "known_error": "Its classing of a given order agreed with a second analysis for all 137 antiferromagnets in our tests, and r²SCAN overstated the largest splitting by 40% in the one metal that we set against photoemission (Yang et al., arXiv:2405.12575)."}, "notes": ["A mean splitting is over a k-mesh with points where symmetry allows no splitting, which in our tests made it typically 5% too low, and can hide most of a small one.", "The search can miss an order that alternates from cell to cell, which would be no altermagnet. In our tests on 166 altermagnets that such a search had put below all other sorts of order, a missed one cut that lead by over 25% in a quarter of them, and lay below the altermagnet in two.", "The remaining notes are on the crystal's structure and ground state.", "A real form can lie above another if it is made at high pressure or temperature. DFT can also misrank two forms, as r²SCAN puts rutile above anatase, and hcp Co above bcc.", "In our tests on oxides of divalent Mn or Ni, the gap in r²SCAN with a U was mostly too narrow, by up to 1.8 eV.", "r²SCAN+U can choose the wrong magnetic order, or give one to a crystal that really has none."], "structure": {"cell": {"a": 5.905, "b": 7.55, "c": 4.947}, "sites": [["Ni", "4a", 0, 0, 0], ["Se", "4c", 0.0213, 0.25, 0.4805], ["O", "4c", 0.0719, 0.25, 0.8238], ["O", "8d", 0.1829, 0.0754, 0.361]], "relaxed_in": "r²SCAN+U (U = 2.4 eV on Ni)", "starting_structure": "a calculated one from the Materials Project"}, "values": {"is_altermagnet": true, "largest_spin_moment_within_a_sphere_μB": 1.71, "wave_type": "d", "mean_splitting_in_the_top_1_eV_of_filled_states_eV": 0.022, "mean_splitting_in_the_bottom_1_eV_of_empty_states_eV": 0.013, "largest_splitting_in_those_filled_states_eV": 0.13, "is_clearly_below_other_sorts_of_order": true, "best_other_order_less_best_altermagnet_meV_per_magnetic_atom": 3.1}, "measured": ["Measured: ordered moment 2.11 μB (for Ni, 2.3 K, neutron powder diffraction).", "Measured: ordered moment 2.11 μB (perovskite, for Ni, 2.3 K, neutron powder diffraction)."], "ground_state": {"method": "r²SCAN+U", "program": "dft", "energy_above_hull_meV_per_atom": 17, "magnetic_order": "antiferromagnetic"}, "notes_on_the_results": {"notes": ["In the calculated order, spins are opposed in all of the Ni–Ni pairs at 3.77 Å and in all at 3.85 Å. The real crystal's pattern can be another.", "It is an altermagnet, of d-wave type. No translation or inversion takes one spin's atoms to the other's, but a twofold screw rotation does. So the two spins' bands are split, with a sign that changes across two surfaces through Γ. Of the orders that were searched, the best that isn't an altermagnet lies 3.1 meV per Ni higher. That compares the best order of each sort on the structure and k-points of the search's rougher runs, and so leaves out what each gains by relaxing.", "The splittings leave out spin–orbit coupling, and are between each band and the same band of the other spin at its k-point. The largest splitting found in the top 1 eV of the filled states is 0.13 eV, between −0.31 and −0.18 eV from the valence top, at a point near k = (0.2, 0.25, 0.33). Bands are paired in order of energy, which understates a splitting where they cross. Here k is in the reciprocal axes of the conventional cell.", "The remaining notes are on the crystal's structure and ground state.", "The crystal lies 17 meV per atom above another structure of this formula, one from the Materials Project in space group C2/c."]}}